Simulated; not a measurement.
{"formula": "C9H6N12S4Zn4", "space_group": "R3m", "property": "refractive index and optical absorption", "method": {"name": "r²SCAN+rVV10 by independent particles, moved to HSE06's gap, without excitons, local fields, phonons or spin–orbit coupling", "program": "dft", "known_error": "In our tests on 54 crystals with direct gaps over 1.2 eV, it missed the refractive index measured below the gap by 3% on average, while Abbe numbers were about a quarter too high, and absorption near the edge was often only half the measured."}, "notes": ["Local fields, which are strong in a molecule or a molecular ion, would lower the index most along its bonds, and can halve the birefringence.", "The remaining notes are on the crystal's structure and ground state.", "The gap in r²SCAN+rVV10 is typically 20 to 30% too narrow, by our tests."], "structure": {"cell": {"a": 13.964, "c": 8.089}, "sites": [["Zn", "3a", 0, 0, 0], ["Zn", "9b", 0.0812, 0.9188, 0.4363], ["C", "9b", 0.1228, 0.8772, 0.8883], ["C", "18c", 0.1113, 0.3744, 0.2948], ["N", "9b", 0.0763, 0.9237, 0.9304], ["N", "9b", 0.1561, 0.8439, 0.3381], ["N", "18c", 0.1856, 0.4692, 0.2292], ["H", "18c", 0.0257, 0.3508, 0.3121], ["S", "3a", 0, 0, 0.2904], ["S", "9b", 0.1862, 0.8138, 0.8251]], "relaxed_in": "r²SCAN+rVV10", "starting_structure": "a measured one from the Crystallography Open Database"}, "values": {"refractive_index_at_long_wavelengths": 1.86, "electronic_permittivity": 3.45, "refractive_index_at_589_nm": 1.9, "refractive_index_at_589_nm_by_polarisation": {"across c": 1.98, "along c": 1.72}, "birefringence_at_long_wavelengths": 0.241, "birefringence_at_589_nm": 0.262, "abbe_number": 29, "onset_of_direct_absorption_at_1_per_μm_eV": 5.07, "onset_above_band_gap_eV": 0.2, "onset_of_direct_absorption_at_10_per_μm_eV": 5.38, "direct_absorption_at_589_nm_per_μm": 0, "efficiency_of_an_ideal_solar_cell_0.5_μm_thick_by_direct_absorption_percent": 0.0}, "ground_state": {"method": "r²SCAN+rVV10", "program": "dft", "energy_above_hull_meV_per_atom": 216, "magnetic_order": "none"}, "notes_on_the_results": {"notes": ["Every transition is moved up by 0.92 eV, which makes the least direct gap 4.87 eV, as in HSE06. That is also its band gap.", "The transition across r²SCAN+rVV10's least direct gap, at Γ, is forbidden or nearly so: its Kane energy 2|p|²/m is under 0.01 eV. The first transition at that point whose mean Kane energy is 1 eV or more lies 0.49 eV higher.", "Some polarisation reaches 1 per μm at 5.06 eV, and at 5.25 eV all of them do, a spread of 0.19 eV. By axis, it is first reached at 5.06 eV across c and 5.25 eV along c.", "Up to 12 eV, the mean ε₂, smoothed, has peaks of 7.7 at 6.8 eV, 3.4 at 8.0 eV, 3.2 at 9.3 eV and 2.7 at 10.6 eV.", "The onsets share the error of HSE06's gap. In our tests on crystals other than halides to which it gave 4 to 6 eV, HSE06 missed 14 measured band gaps by 0.4 eV on average, nearly always too narrow, and 28 edges of absorption by as much, either way."]}, "run_times": {"this_property": ["HSE06 single point with band energies (35 atoms, 3×3×3 k-mesh, bands at 3 k-points): 65 s on 16 vCPUs (AMD EPYC).", "r²SCAN+rVV10 single point with independent-particle optics, 2 runs (35 atoms, 54 k-points): 27 s (1 k-point for the optics, 59 empty bands) and 8.2 min (100 empty bands) on 16 vCPUs (AMD EPYC).", "Together these used 2.6 vCPU-hours."]}}